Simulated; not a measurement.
{"formula": "Sr2CuAgP2", "space_group": "P-6m2", "property": "refractive index and optical absorption", "method": {"name": "r²SCAN by independent particles, moved to HSE06's gap, without excitons, local fields, phonons or spin–orbit coupling", "program": "dft", "known_error": "In our tests on 54 crystals with direct gaps over 1.2 eV, it missed the refractive index measured below the gap by 3% on average, while Abbe numbers were about a quarter too high, and absorption near the edge was often only half the measured."}, "notes": ["The onsets share the error of HSE06's gap. In our tests on 80 compounds of Cu or Ag, HSE06 missed the measured gap by 0.35 eV on average, and was usually too narrow."], "caution": "Some of these results are doubtful; see the notes after them.", "values": {"refractive_index_at_long_wavelengths": 3.16, "electronic_permittivity": 10.0, "refractive_index_at_589_nm": 3.9, "refractive_index_at_589_nm_by_polarisation": {"across c": 4.16, "along c": 3.39}, "birefringence_at_long_wavelengths": 0.471, "birefringence_at_589_nm": 0.772, "abbe_number": null, "onset_of_direct_absorption_at_1_per_μm_eV": 1.17, "onset_above_band_gap_eV": 0.52, "onset_of_direct_absorption_at_10_per_μm_eV": 2.41, "direct_absorption_at_589_nm_per_μm": 9.1, "efficiency_of_an_ideal_solar_cell_0.5_μm_thick_by_direct_absorption_percent": 12.8}, "structure": {"cell": {"a": 4.272, "c": 8.394}, "sites": [["Sr", "2g", 0, 0, 0.247], ["Cu", "1c", "1/3", "2/3", 0], ["Ag", "1f", "2/3", "1/3", 0.5], ["P", "1d", "1/3", "2/3", 0.5], ["P", "1e", "2/3", "1/3", 0]], "relaxed_in": "r²SCAN", "starting_structure": "a calculated one from the Open Quantum Materials Database"}, "ground_state": {"method": "r²SCAN", "program": "dft", "energy_above_hull_meV_per_atom": 30, "magnetic_order": "none"}, "notes_on_the_results": {"notes": ["Every transition is moved up by 0.39 eV, which makes the least direct gap 1.08 eV, as in HSE06. The band gap in HSE06 is 0.65 eV, and without phonons nothing is absorbed between the two.", "The transition across r²SCAN's least direct gap, at Γ, is allowed: its Kane energy 2|p|²/m is 3.34 eV, as a mean over polarisations (5.0 across c and 0.00 along c). That is summed over the 2 transitions within about 0.03 eV of the lowest.", "Some polarisation reaches 1 per μm at 1.12 eV, and at 2.53 eV all of them do, a spread of 1.41 eV. By axis, it is first reached at 1.12 eV across c and 2.53 eV along c.", "Up to 8 eV, the mean ε₂, smoothed by 0.1 eV, has peaks of 21 at 2.9 eV, 8.6 at 4.7 eV and 6.8 at 6.6 eV.", "Light of 589 nm lies above the direct gap, so the index there is the real part of a complex one, which we haven't tested and which can change fast with the wavelength. The mean index rises by 1.0193 from 656 to 486 nm, for an Abbe number of 2.8, which doesn't count, since the crystal absorbs at or near those wavelengths.", "The mean indices, the absorption, its onsets and the efficiency are from n and k averaged over the three principal polarisations, whose permittivities are the eigenvalues of the complex tensor. The electronic permittivity is the mean of those eigenvalues in the static limit, and so needn't be the mean index squared. At 589 nm the three polarisations have indices of 3.39, 4.16 and 4.16, and coefficients 4πk/λ of 0.26, 14 and 14 per μm. Where the polarisations differ much, a real film or powder can be far from their mean, depending on its grains' size and orientation.", "Sunlight (AM1.5G) offers 61.1 mA/cm² above the band gap of 0.65 eV, of which a film 500 nm thick on a mirror, with no reflection at its front, absorbs 37.8 by direct transitions. With only the radiative loss of a perfect absorber with that gap, a film's efficiency would be 12.8%. With so indirect a gap a real film also absorbs with a phonon's help, as silicon does, and could be far more efficient.", "The remaining notes are on the crystal's structure and ground state.", "In r²SCAN, a gap as narrow as this crystal's is often half the real one, or less."]}, "run_times": {"this_property": ["HSE06 single point with band energies (6 atoms, 196 k-points, bands at 4 k-points): 25 s on 16 vCPUs (AMD EPYC).", "r²SCAN single point with independent-particle optics (6 atoms, 320 k-points, 70 bands, k·p interpolation between the k-points): 35 s on 4 vCPUs (Intel Xeon).", "r²SCAN single point with independent-particle optics (6 atoms, 320 k-points, 1 k-point for the optics, 20 empty bands): 14 s on 4 vCPUs (Intel Xeon).", "Together these used 9.9 vCPU-minutes."]}}